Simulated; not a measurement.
{"property": "binding energies and charge levels of a defect pair", "host": "zinc-blende GaAs", "formula": "GaAs", "space_group": "F-43m", "defect": "Cu on a site of Ga next to S on a site of As", "symbol": "Cu_Ga–S_As", "method": "The defects' values and the gaps are calculated by DFT, and not measured. The main ones are the hybrid HSE06's, with r²SCAN's beside them where those were obtained. The program is the DFT code (and for some runs version 0.2.0), a plane-wave PAW code, at 420 eV, with one mean-value k-point in each supercell. In every functional the cell is held at r²SCAN's lattice, and the host's sites and the distances between them are r²SCAN's. At each charge r²SCAN relaxed many starts in the small cell (sites, bonds made or broken, spins and random moves), and the best of those in the main cell. HSE06 then relaxed the best few at the charges that might be stable, with further starts where a carrier might settle on one atom. In the main cell the lowest states' energies add r²SCAN's change from that k-point to a 2×2×2 mesh. Charged cells have Kumagai and Oba's correction (Phys. Rev. B 89, 195205), by our own code, with the static permittivity. Band edges are the perfect crystal's in the same functional, a hybrid's from a coarse mesh plus r²SCAN's change to a fine one, and they aren't shifted to the measured gap. As a check of the size, r²SCAN's lowest structures were relaxed again in the large cell. There is no spin–orbit coupling, dispersion term or vibrational energy. Each run's spin is collinear and fixed. Open shells with no net spin were tried only on dangling bonds in a covalent crystal, or where some moments had turned over by themselves. Holes on separate anions were mostly tried only with parallel spins, so their net spin is undecided.", "known_error": "Against 60 measured levels of pairs, most of them in Si and none a deep one in an oxide, this method's HSE06 missed by 0.09 eV on average and by at most 0.42, so close levels or spins may be in the wrong order, and 14 of the 60 came out metastable or at or beyond a band's edge. Against 18 measured binding energies HSE06 missed by 0.21 eV on average and by at most 0.74, nearly always binding too strongly. Other functionals' values weren't checked against measurements. Levels in wide-gap oxides and nitrides are probably less sure, since they move with the share of exact exchange. The large cell moved about 95% of r²SCAN's levels and bindings by 0.09 eV or less, though it tends to move a layered host's further. Searching 61 defects again, with three times the random moves, found a lower state in HSE06 for 5 of them, by 0.2 to 0.5 eV, and at 7 of 183 stable charges.", "definitions": "The two parts are nearest neighbours of their kinds of site, and an interstitial lies beside its partner or on an atom beside it. A binding energy is the separate parts' energy less the pair's, so it's positive where they attract. At a fixed charge the parts share it in the cheapest way that their counted states allow, which may leave a hole (h⁺) or an electron (e⁻) to the crystal. At a given Fermi level each has its own stable charge, and electrons come and go at that level. A neutral defect is the lowest of its neutral state and its charged ones with their carriers given to the crystal, at the band's edge or self-trapped. Each charge has the lowest sites, shape and spin that were found for it, so a level may join states on unlike sites. Levels are thermodynamic. Stable charges, structures and unlabelled values are HSE06's. A level at or just beyond an edge is of a localised state, and may lie inside the real gap, above all where HSE06's is too narrow. Another functional's values are for the same charges, from its own valence band, and may lie outside its own gap. They're left out where no such state was obtained in it, or its lowest isn't counted. A state isn't counted if a carrier has over 30% of its weight spread on the far half of the atoms, so shallow, hydrogen-like levels are missing, and such a donor or acceptor shows as charged across the gap. Nor is one in which the host breaks down at an extreme charge, by joining its anions with more holes than the parts bring or by further atoms leaving their sites, though most that have a milder charge's shape do count, as do most pairs with v_O at +2. Such states weren't searched in full. A state's energy is its cell's less the perfect cell's, with its electrons exchanged at the valence band's top and no reservoir for its atoms. Its nearest atoms are in Å from its middle. An atom's moment is the spin in its share of the cell, which can be a neighbour's dangling bond's. A small v is a vacancy.", "notes_with_values_in_HSE06_unless_they_name_another_method": [], "band_gap_eV": {"HSE06": 1.35, "r2SCAN": 0.96}, "binding_energies": {"at_fixed_charge": [{"reaction": "Cu_Ga(-1) + S_As(+1) → Cu_Ga–S_As(0)", "binding_eV": {"HSE06": 0.7, "r2SCAN": 0.66, "r2SCAN_in_the_large_cell": 0.66}}, {"reaction": "Cu_Ga(-2) + S_As(+1) → Cu_Ga–S_As(-1)", "binding_eV": {"HSE06": 0.96, "r2SCAN": 0.9, "r2SCAN_in_the_large_cell": 0.89}}], "by_fermi_level_in_HSE06": [{"fermi_level": "the valence band's top", "reaction": "Cu_Ga(0) + S_As(+1) + e⁻ → Cu_Ga–S_As(0)", "binding_eV": {"HSE06": 0.52}}, {"fermi_level": "mid-gap", "reaction": "Cu_Ga(-2) + S_As(+1) → Cu_Ga–S_As(-1)", "binding_eV": {"HSE06": 0.96}}, {"fermi_level": "the conduction band's bottom", "reaction": "Cu_Ga(-2) + S_As(+1) → Cu_Ga–S_As(-1)", "binding_eV": {"HSE06": 0.96}}], "between_neutral_defects_in_HSE06": {"binding_eV": {"HSE06": 1.87}, "with_their_carriers_in_the_crystal": ["S_As(+1)"]}, "further_apart_in_r2SCAN": {"charge": -1, "about": "Some pairings beyond nearest neighbours, on the nearest pair's kinds of site, each relaxed once at its spin, with no search. A negative energy means that it's bound more strongly.", "pairings": [{"sites_apart_Å": 4.7, "energy_above_the_nearest_pair_eV": {"r2SCAN": 0.44}}]}}, "stable_charges_in_HSE06": [0, -1], "charge_transition_levels": [{"transition": "(0/-1)", "above_valence_band_eV": {"HSE06": 0.23, "r2SCAN": 0.18, "r2SCAN_in_the_large_cell": 0.19}, "below_conduction_band_in_HSE06_eV": 1.12}], "parts_alone": {"Cu_Ga": {"stable_charges_in_HSE06": [0, -1, -2], "charge_transition_levels": [{"transition": "(0/-1)", "above_valence_band_eV": {"HSE06": 0.18, "r2SCAN": 0.16, "r2SCAN_in_the_large_cell": 0.14}, "below_conduction_band_in_HSE06_eV": 1.17}, {"transition": "(-1/-2)", "above_valence_band_eV": {"HSE06": 0.49, "r2SCAN": 0.42, "r2SCAN_in_the_large_cell": 0.42}, "below_conduction_band_in_HSE06_eV": 0.86}]}, "S_As": {"stable_charges_in_HSE06": [1], "charge_transition_levels": []}}, "states": [{"method": "HSE06, with r²SCAN's change to the finer mesh in its energy", "charge": 1, "stable_for_fermi_levels_eV": null, "net_spin_μB": 0, "structure": "One Cu lies on a 4-fold site of Ga, with 3 As at 2.37 to 2.41 Å and 1 S at 2.38 Å. One S lies on a 4-fold site of As, with 1 Cu at 2.38 Å and 3 Ga at 2.41 to 2.42 Å. Those two atoms are 2.38 Å apart.", "energy_eV": {"HSE06": 1115.107}, "of_which_Kumagai_Oba_correction_eV": 0.023}, {"method": "HSE06, with r²SCAN's change to the finer mesh in its energy", "charge": 0, "stable_for_fermi_levels_eV": [0.0, 0.23], "net_spin_μB": 1, "structure": "One Cu lies on a 4-fold site of Ga, with 3 As at 2.39 to 2.40 Å and 1 S at 2.40 Å. One S lies on a 4-fold site of As, with 1 Cu at 2.40 Å and 3 Ga at 2.41 to 2.42 Å. Those two atoms are 2.40 Å apart. Its largest moments, in μB, are 0.21 on Cu, 0.17 on As and 0.16 on As.", "energy_eV": {"HSE06": 1115.014}, "of_which_Kumagai_Oba_correction_eV": 0, "nearest_atoms": ["Cu -0.70 0.70 0.69", "S 0.70 -0.70 -0.69", "As -2.11 2.12 -0.60", "As -2.09 -0.58 2.17", "As 0.58 2.09 2.17", "Ga 2.07 -2.07 0.74", "Ga 2.06 0.73 -2.08", "Ga -0.74 -2.07 -2.08"]}, {"method": "HSE06, with r²SCAN's change to the finer mesh in its energy", "charge": -1, "stable_for_fermi_levels_eV": [0.23, 1.35], "net_spin_μB": 0, "structure": "One Cu lies on a 4-fold site of Ga, with 1 S at 2.36 Å and 3 As at 2.39 Å. One S lies on a 4-fold site of As, with 1 Cu at 2.36 Å and 3 Ga at 2.40 to 2.41 Å. Those two atoms are 2.36 Å apart.", "energy_eV": {"HSE06": 1115.239}, "of_which_Kumagai_Oba_correction_eV": 0.109, "nearest_atoms": ["Cu -0.68 0.68 0.68", "S 0.68 -0.68 -0.68", "As -2.11 2.11 -0.59", "As 0.59 2.12 2.11", "As -2.12 -0.59 2.11", "Ga 2.05 -2.05 0.75", "Ga 2.05 0.75 -2.05", "Ga -0.75 -2.05 -2.05"]}], "search": {"charges_tried": [-3, -2, -1, 0, 1, 2, 3], "r2SCAN_relaxations_in_the_small_cell": 318, "r2SCAN_relaxations_in_the_main_cell": 15, "HSE06_relaxations": 3}, "host_crystal": {"lattice": "relaxed in r²SCAN", "primitive_cell_Å": ["2.8335 -2.8335 0.0000", "-2.8335 0.0000 -2.8333", "2.8335 2.8335 0.0000"], "atoms_Å": ["Ga 0.0000 0.0000 0.0000", "As 1.4167 -1.4167 -1.4167"], "static_permittivity_in_r2SCAN_xx_yy_zz": [13.6, 13.6, 13.6], "supercells": {"small": {"atoms": 64, "nearest_image_Å": 11.3}, "main": {"atoms": 216, "nearest_image_Å": 17.0, "matrix": [[3, 6, 3], [3, 0, 3], [3, 0, -3]], "k_point": [0.23, -0.23, -0.25]}, "large": {"atoms": 440, "nearest_image_Å": 23.7}}}, "run_times": ["search of many r²SCAN relaxations, four at a time, in the small cell, 11 runs (64 atoms): 1,105 to 3,095 s each on 16 vCPUs (AMD EPYC).", "r²SCAN relaxation, in the main cell: 72 s on 32 vCPUs (AMD EPYC).", "r²SCAN relaxation, in the main cell, 16 runs: 7 to 20 s each on one H100.", "HSE06 band edges, in the primitive cell (2 atoms): 15 s on 32 vCPUs (AMD EPYC).", "r²SCAN band edges, in the primitive cell, 2 runs (2 atoms): 6 to 25 s each on 32 vCPUs (AMD EPYC).", "HSE06 relaxation, in the main cell, 4 runs: 16 to 47 s each on one H100.", "r²SCAN single point, in the main cell on 2×2×2 k-points: 273 s on 32 vCPUs (AMD EPYC).", "r²SCAN single point, in the main cell on 2×2×2 k-points, 10 runs: 12 to 23 s each on one H100.", "r²SCAN single point, in the main cell, 3 runs: 5 to 9 s each on one H100.", "r²SCAN relaxation, in the large cell, 4 runs: 14 to 49 s each on one H100."]}